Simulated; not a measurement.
{"formula": "Mg6Pt2Au", "space_group": "P-3m1", "property": "plasma frequency and Fermi velocity", "method": {"name": "r²SCAN", "program": "The DFT code and BoltzTraP2 26.3.1", "known_error": "In our tests on 28 metals, its plasma frequencies missed the measured ones by 13% in the median and were mostly too high, most of all in the magnets Fe and FeSn, at 1.7 and 2.6 times the measured."}, "notes": ["BoltzTraP2 interpolated the bands from 429 irreducible k-points. The sums over the Fermi surface are at 300 K, without spin–orbit coupling. The plasma frequency is Drude's, unscreened. All electrons are taken to have one mean free path λ, which isn't calculated. Correlations that make electrons heavier are left out."], "values": {"plasma_frequency_eV": 5.82, "rms_fermi_velocity_1e5_m_per_s": 8.51, "resistivity_times_mean_free_path_1e-16_ohm_m2": 13.1, "lowest_plasma_frequency_eV": 4.47, "highest_plasma_frequency_eV": 6.39, "resistivity_times_mean_free_path_along_best_axis_1e-16_ohm_m2": 11.3, "resistivity_times_mean_free_path_along_worst_axis_1e-16_ohm_m2": 19.3}, "structure": {"cell": {"a": 4.58, "c": 8.922}, "sites": [["Mg", "2c", 0, 0, 0.294], ["Mg", "2d", "1/3", "2/3", 0.0939], ["Mg", "2d", "1/3", "2/3", 0.429], ["Pt", "2d", "1/3", "2/3", 0.7266], ["Au", "1a", 0, 0, 0]], "relaxed_in": "r²SCAN", "starting_structure": "a calculated one from the Alexandria database"}, "ground_state": {"method": "r²SCAN", "program": "dft", "energy_above_hull_meV_per_atom": 66, "magnetic_order": "none"}, "notes_on_the_results": {"notes": ["The plasma frequency is 6.39 eV in the ab plane and 4.47 along c, with a root mean square of 5.82. On their own k-mesh, these sums have 0.32 states per eV and atom at the Fermi level.", "The resistivity times λ is 11.3 × 10⁻¹⁶ Ω m² in the ab plane and 19.3 along c, with a harmonic mean of 13.1."]}, "run_times": {"this_property": ["r²SCAN single point with band energies (9 atoms, 375 k-points, bands at 69 k-points): 18 s on 4 vCPUs (AMD EPYC).", "r²SCAN single point with band energies, 4 runs (9 atoms, 375 k-points): from 9 s (bands at 168 k-points) to 18 s (bands at 320 k-points) on 16 vCPUs, summing to 50 s.", "BoltzTraP2, band interpolation and Boltzmann transport, 3 runs (9 atoms, 6 bands): from 19 s (168 irreducible k-points) to 27 s (429 irreducible k-points) on 4 vCPUs (AMD EPYC), summing to 68 s.", "Together these used 19 vCPU-minutes."]}}